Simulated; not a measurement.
{"formula": "PbTe", "space_group": "Fm-3m", "property": "point defect", "of": {"defect": "interstitial H"}, "method": {"name": "HSE06 supercell at one k-point, with the atoms held where r²SCAN+rVV10 left them after a search in PBEsol, and corrected for its size", "program": "VASP 6.6.1, with our DFT code for the band gap and the permittivities, our DFT code for the step to the valence-band top, and pydefect 0.10.1 for the correction", "known_error": "Hydrogen's levels were 0.09 eV from measured ones on average in eight semiconductors. Any check of this hybrid's levels against measurement, here or in the notes, used r²SCAN's step from the supercell's highest filled level to the valence-band top. None was repeated with the hybrid's own step, which is used here. That step is calculated in our DFT code, and is taken to be the same in VASP."}, "notes": ["Charges from +1 to −1 were calculated, in a supercell of 54 atoms whose images lie 13.8 Å apart. There, at one mean-value k-point, away from Γ, VASP relaxed ten defect structures with PBEsol, and then, with r²SCAN+rVV10, the best at each charge that the defect held. A relaxation stops, often at its first step in the second functional, once it is predicted to gain under 4 meV more in the first or 8 meV in the second, and that gain is counted. One that runs out of steps may have up to 50 meV left. The size correction (after Kumagai and Oba) uses a static permittivity of over 200.", "Only the nearest neighbours are listed, so longer bonds may be left out.", "The remaining notes are on the crystal's structure and ground state.", "The ground state's two gaps alone don't show whether spin–orbit coupling has inverted the bands.", "Without spin–orbit coupling, the gap in r²SCAN+rVV10 of a compound of Pb, Bi or Po can be far wider than the real one, as it is in PbTe and Bi₂Te₃.", "With spin–orbit coupling a gap in r²SCAN+rVV10 is usually too narrow, unless the bands are inverted, so it needn't be nearer the real one than the gap without."], "caution": "The crystal's structure or ground state is in some doubt; see the notes after the results.", "values": {"host_band_gap_eV": 1.15, "stable_charges": [1, -1], "transition_levels": [{"charges": "+1/-1", "above_valence_band_eV": 0.78, "below_conduction_band_eV": 0.36}]}, "structure": {"cell": {"a": 6.491}, "sites": [["Pb", "4a", 0, 0, 0], ["Te", "4b", 0.5, 0.5, 0.5]], "relaxed_in": "r²SCAN+rVV10", "starting_structure": "a calculated one from the Materials Project"}, "ground_state": {"method": "r²SCAN+rVV10", "program": "our DFT code", "energy_above_hull_meV_per_atom": 0, "magnetic_order": "none"}, "notes_on_the_results": {"notes": ["VASP then ran HSE06 on three of the defect's structures and on the perfect cell, with the atoms held. Those are the states that were stable in r²SCAN or might become so, and the hybrid hasn't tested any other charge. The valence-band top is the perfect cell's highest level, moved by HSE06's own step from its k-point to the true top, and the gap of 1.1 eV is HSE06's by our DFT code. These values leave out spin–orbit coupling, which narrows the ground state's gap by 0.93 eV. The step from the perfect cell's highest filled level to the valence-band top is 0.33 eV, by two HSE06 runs in our DFT code on r²SCAN+rVV10's structures: the perfect supercell at its one k-point, and the crystal's own cell on a k-mesh. Having only one k-point shifts that level, usually downwards through the exact exchange, and counting the step from it cancels that error.", "As the Fermi level rises through the gap, the defect's charge goes from +1 to −1. (+1/−1) lies 0.78 eV above the valence-band top and 0.36 eV below the conduction-band bottom. It takes more than one electron at once (negative U), and there the charge 0 lies 0.31 eV higher.", "Counting from the valence-band top, the study from r²SCAN+rVV10's energies, in the same gap, has (+1/−1) at 0.74 eV.", "At a charge of +1, it has 1 Te at 1.71 Å. At a charge of −1, it has 2 Pb at 2.09 Å.", "The remaining notes are on the crystal's structure and ground state.", "The crystal's relaxation moved far from the starting structure.", "The crystal's relaxation began in space group Pnma with 8 atoms in the primitive cell, and ended within 0.03 Å of the higher symmetry of space group Fm-3m."]}, "run_times": {"this_property": ["Our DFT code, r²SCAN single point, 2 runs (2 atoms): 3 s (8×8×8 k-mesh) and 6 s (5×5×5 k-mesh) on 4 vCPUs (Intel Xeon).", "Our DFT code, r²SCAN single point with band energies, 3 runs (2 atoms): from 3 s (5×5×5 k-mesh, bands at 47 k-points) to 6 s (5×5×5 k-mesh, bands at 13 k-points) on 4 vCPUs, summing to 13 s.", "Our DFT code, HSE06 single point with band energies (2 atoms, 6×6×6 k-mesh, bands at 1 k-point): 8 s on 16 vCPUs (AMD EPYC).", "Our DFT code, r²SCAN DFPT Γ-point phonons, permittivity and Born charges with their ground state (2 atoms, 7×7×7 k-mesh, 11×11×11 k-mesh for the density and further k-points of its own for the field's response): 46 s on 4 vCPUs (AMD EPYC).", "Our DFT code, r²SCAN DFPT Γ-point phonons with their ground state (2 atoms, 11×11×11 k-mesh): 12 s on 4 vCPUs (AMD EPYC).", "pydefect, finite-size charge corrections, 12 runs: 2 to 3 s each on 4 vCPUs (AMD EPYC), summing to 33 s.", "Our DFT code, HSE06 single point of the perfect supercell for the step to the valence-band top (54 atoms, 1 k-point): 17 s on 16 vCPUs (Intel Xeon).", "Our DFT code, HSE06 single point with band edges for the step to the valence-band top (2 atoms, 392 k-points): 5 s on 16 vCPUs (Intel Xeon).", "Its runs, timed or not, include those on the perfect crystal, and the semilocal search for the defect's structures."]}}